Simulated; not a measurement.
{"formula": "C8H18Br4Si2", "space_group": "P-1", "property": "effective masses", "method": {"name": "r²SCAN+rVV10 without spin–orbit coupling or phonons, as the bare bands' conductivity masses, averaged over each edge's carriers at 300 K", "program": "The DFT code and BoltzTraP2 26.3.1", "known_error": "We have no test on crystals of molecules, whose masses depend strongly on the functional, and whose real carriers often hop as small polarons."}, "notes": ["A carrier's mass is the harmonic mean over directions.", "The distance to the next band is the least at one k-point, among the states within 0.1 eV of the edge.", "Coordinates of k are in the reciprocal axes of the conventional cell.", "The remaining notes are on the crystal's structure and ground state.", "In a crystal of molecules, the gap in r²SCAN+rVV10 was typically 35 to 45% narrower than by G₀W₀ in our tests."], "values": {"electron_mass_mₑ": 0.98, "electron_masses_by_direction_mₑ": {"at 2° from [101]": 0.38, "at 13° from [10−1]": 3.0, "at 6° from the normal to the ac plane": 11}, "electron_density_of_states_mass_mₑ": 2.7, "effective_density_of_conduction_states_at_300_K_per_cm3": 1.1e+20, "conduction_bottom_at": "zone-boundary point k = (0, 0, 0.5)", "distance_to_the_next_conduction_band_eV": 0.39, "hole_mass_mₑ": 2.8, "hole_masses_by_direction_mₑ": {"at 18° from [111]": 1.4, "at 19° from [1−10]": 3.6, "at 14° from [110]": 20}, "hole_density_of_states_mass_mₑ": 5.3, "effective_density_of_valence_states_at_300_K_per_cm3": 3.1e+20, "valence_top_at": "near k = (0.29, −0.54, 0.16)", "distance_to_the_next_valence_band_eV": 0.74}, "structure": {"cell": {"a": 7.013, "b": 7.527, "c": 8.798, "alpha": 96.86, "beta": 108.42, "gamma": 113.79}, "sites": [["Si", "2i", 0.0183, 0.0277, 0.1399], ["C", "2i", 0.0667, 0.2805, 0.2573], ["C", "2i", 0.0763, 0.2718, 0.4326], ["C", "2i", 0.1276, 0.6759, 0.8349], ["C", "2i", 0.293, 0.4477, 0.2708], ["H", "2i", 0.0862, 0.8375, 0.5706], ["H", "2i", 0.1179, 0.4215, 0.504], ["H", "2i", 0.0973, 0.5302, 0.7642], ["H", "2i", 0.1379, 0.6652, 0.9597], ["H", "2i", 0.2076, 0.234, 0.5009], ["H", "2i", 0.2867, 0.4667, 0.1486], ["H", "2i", 0.2926, 0.7914, 0.8472], ["H", "2i", 0.3274, 0.5913, 0.3482], ["H", "2i", 0.4359, 0.4186, 0.3287], ["Br", "2i", 0.2996, 0.2176, 0.8641], ["Br", "2i", 0.3111, 0.9772, 0.2817]], "relaxed_in": "r²SCAN+rVV10", "starting_structure": "a measured one from the Crystallography Open Database"}, "ground_state": {"method": "r²SCAN+rVV10", "program": "dft", "energy_above_hull_meV_per_atom": 43, "magnetic_order": "none"}, "run_times": {"this_property": ["r²SCAN+rVV10 single point with band energies, 6 runs (32 atoms, 36 k-points): from 6 s (bands at 2 k-points) to 19 s (bands at 320 k-points) on 16 vCPUs (AMD EPYC), summing to 80 s.", "BoltzTraP2, band interpolation and Boltzmann transport (32 atoms, 3 bands, 609 irreducible k-points): 7 s on 4 vCPUs (AMD EPYC).", "Together these used 22 vCPU-minutes."]}}